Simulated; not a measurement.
{"formula": "Ti3VZn2", "space_group": "P4/mmm", "property": "orbital make-up of the electronic states", "method": {"name": "r²SCAN, with Löwdin's projections of the states", "program": "our DFT code", "known_error": "In our tests on 61 crystals, our DFT code and VASP agreed within 0.05 eV on a centre and 1 point on a share nine times in ten, but another choice of orbitals often changes a share by 10 to 60% of itself, and typically moves a centre by 0.1 eV, or by 0.3 for an early metal's d and 0.7 for a metal's p."}, "notes": ["Our DFT code projects the states on free atoms' orbitals, made orthogonal by Löwdin's method, and our own script averages over energy, so counts and shares are approximate.", "A shell's centre is the mean energy of the middle 80% of its filled states, over all its element's atoms, and its marks are the means around their 10% and 90% points. Its count includes its share of the bonds, so a formally empty shell has one too.", "In our tests against measurement (in arXiv:1505.05245 and arXiv:2007.11150), r²SCAN put the d states of Zn and Cd 1.6 to 3.2 eV too high.", "Energies are from the Fermi level, and states are counted down to −17 eV. A shell may have gaps between its marks, so its centre is a mean and needn't be a level. Weight in a distant band can pull a mark far out, and the centre too.", "Densities of states are of both spins, and are converged to about 5%, except beside narrow peaks and in dips. Those at the Fermi level are averaged over about 0.1 eV, so beside a steep edge they take in its tail.", "The rest of the states lies in shells that aren't named, such as most elements' outer s, or in no orbital, as between the atoms. Most metals' empty p shells aren't projected on, so their neighbours' counts and shares take in part of that weight.", "The remaining notes are on the crystal's structure and ground state.", "r²SCAN can give a metal moments that are too large, or that the real one lacks, and can choose the wrong order."], "caution": "The crystal's structure or ground state is in some doubt; see the notes after the results.", "structure": {"cell": {"a": 3.149, "c": 9.435}, "sites": [["Ti", "1a", 0, 0, 0], ["Ti", "2g", 0, 0, 0.3329], ["V", "1d", 0.5, 0.5, 0.5], ["Zn", "2h", 0.5, 0.5, 0.1688]], "relaxed_in": "r²SCAN", "starting_structure": "a calculated one from the Alexandria database"}, "values": {"filled_shells": {"Ti 3d": {"electrons_per_atom": 3.1, "centre_eV": -1.41, "lower_mark_eV": -3.8, "upper_mark_eV": -0.3}, "V 3d": {"electrons_per_atom": 3.9, "centre_eV": -1.68, "lower_mark_eV": -2.7, "upper_mark_eV": -0.7}, "Zn 3d": {"electrons_per_atom": 9.9, "centre_eV": -7.23, "lower_mark_eV": -7.4, "upper_mark_eV": -7.0}}, "states_at_the_fermi_level_per_eV_per_atom": 0.56, "mean_states_per_eV_per_atom_in_ranges_from_the_fermi_level": {"−1.5 to 0 eV": 0.94, "−0.3 to 0 eV": 0.83, "0 to 0.3 eV": 0.63, "0 to 1.5 eV": 0.99}, "shares_at_the_fermi_level_percent": {"Ti 3d": 69, "V 3d": 18, "Zn 3d": 1, "the rest": 12}, "states_at_the_fermi_level_per_eV_per_atom_of_its_element": {"Ti 3d": 0.77, "V 3d": 0.59, "Zn 3d": 0.011}}, "ground_state": {"method": "r²SCAN", "program": "our DFT code", "energy_above_hull_meV_per_atom": 3, "magnetic_order": "antiferromagnetic"}, "notes_on_the_results": {"notes": ["Within 1.5 eV of the Fermi level the density of states, per eV and atom and averaged over about 0.1 eV, is highest (1.64) at the upper end of that range. Within 1.5 eV of the Fermi level it is lowest (0.54) at +0.05 eV.", "The remaining notes are on the crystal's structure and ground state.", "In its magnetic order, a distortion strains the crystal by up to 1.7%, which is averaged out in the structure that is given."]}, "run_times": {"this_property": ["Our DFT code, r²SCAN single point with density of states (24 atoms, 144 k-points, 847-point k-mesh for the density of states, spin-polarised): 1.7 min on 16 vCPUs (AMD EPYC)."]}}